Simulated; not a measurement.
{"formula": "Pb2PuO5", "space_group": "C2/m", "property": "magnetic ordering temperature, exchange couplings and magnons", "method": {"name": "r²SCAN+U (U = 1 eV on Pu) fit to collinear orders' energies, with a classical Monte Carlo", "program": "The DFT code and UppASD 6.0.2", "known_error": "Our tests had too few crystals with such spins to give its error."}, "notes": ["The couplings are from the energies of collinear orders, with the relaxed crystal held. 18 runs were made, in cells of up to 32 atoms. The k-meshes have 24 to 48 points.", "The Curie–Weiss temperature is much rougher than an ordering temperature, and can have the wrong sign where couplings compete.", "With the same couplings, quantum spins S would have mean-field and Curie–Weiss temperatures (S + 1)/S times as large as these classical ones.", "With a U the couplings and magnons may still be too strong. Classical spins order too low, which can hide that in the temperature.", "The remaining notes are on the crystal's structure and ground state.", "r²SCAN+U can choose the wrong magnetic order, or give one to a crystal that really has none."], "caution": "Some of these results are doubtful; see the notes after them.", "structure": {"cell": {"a": 12.027, "b": 4.277, "c": 5.941, "beta": 117.11}, "sites": [["Pb", "4i", 0.3305, 0, 0.2861], ["Pu", "2a", 0, 0, 0], ["O", "2b", 0, 0.5, 0], ["O", "4i", 0.1267, 0, 0.3358], ["O", "4i", 0.158, 0, 0.9033]], "relaxed_in": "r²SCAN+U (U = 1 eV on Pu)", "starting_structure": "a calculated one from the Alexandria database"}, "values": {"neel_temperature_K": null}, "ground_state": {"method": "r²SCAN+U", "program": "dft", "energy_above_hull_meV_per_atom": 122, "magnetic_order": "antiferromagnetic"}, "notes_on_the_results": {"notes": ["Because of the f moments of Pu, none of the figures below is given as a value.", "They are fitted to E = −Σ J e·e over pairs of unit vectors, so a positive J favours parallel spins. There are 6 couplings, out to 8.6 Å, which take in those of longer bonds. Of the couplings, 1 is too small to tell from none, and taken as none. The fit misses the energies by 0.01 meV per spin, where those energies span 12 meV per spin. The spins are Pu 2.0 μB, by the orders' net moments. Spin–orbit coupling is left out, and the functional describes the f moments of Pu badly, so what follows may be far from the truth.", "The chief couplings in meV, each with the first atom's number of such neighbours and how their spins lie: Pu–Pu −6.03 (2 at 4.28 Å, opposed), +0.02 (2 at 5.94 Å, opposed), +0.06 (4 at 6.38 Å, half opposed), +0.05 (4 at 6.59 Å, half opposed), +0.03 (4 at 7.32 Å, parallel).", "All of one atom's couplings add up to: Pu +12.2 meV. In such a sum each counts as positive where it favours this order. In the model, parallel spins lie 12 meV per spin above this order, with the structure held.", "In the model this order is stable against every small turn, so no spiral, canting or other order lies lower.", "In a classical Monte Carlo (UppASD) it orders at 4.1 K, against 47 K in mean field. Its couplings of over a twentieth of the strongest join the spins only into chains. The Monte Carlo's figure then rests on what little holds the order together, and on the shape of the sample that was simulated, so it isn't given as a value. Whether and where the real crystal orders would also depend on quantum fluctuations and on the anisotropy, which is left out. The Curie–Weiss temperature is −44 K for these classical spins.", "Magnons, by UppASD's linear spin-wave theory without anisotropy: their band is 12 meV wide, and long waves travel at 7.8 km/s in the fastest direction. The long waves' speed in the slowest direction couldn't be settled.", "The remaining notes are on the crystal's structure and ground state.", "The ground state's moments on plutonium are the spins alone, without the orbital moments that spin–orbit coupling brings. The real moments on plutonium, and their order, may be quite different, or they may vanish."]}, "run_times": {"this_property": ["r²SCAN+U single point, 12 runs (spin-polarised): from 15 s (16 atoms, 48 k-points) to 82 s (32 atoms, 24 k-points) on 16 vCPUs, summing to 9.3 min.", "r²SCAN+U single point, 6 runs (16 atoms, 40 k-points, spin-polarised): 24 to 37 s each on 4 vCPUs (AMD EPYC), summing to 3.1 min.", "UppASD, classical Heisenberg Monte Carlo temperature scan with the model's ground state and spin waves (2 spins and 16 couplings per cell, supercells of some thousands of spins): 26 s on 16 vCPUs (AMD EPYC).", "Together these used 2.8 vCPU-hours."]}}